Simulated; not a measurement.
{"formula": "KLu5S8", "space_group": "C2/m", "property": "refractive index and optical absorption", "method": {"name": "r²SCAN+rVV10 by independent particles, moved to HSE06's gap, without excitons, local fields, phonons or spin–orbit coupling", "program": "dft", "known_error": "In our tests on 54 crystals with direct gaps over 1.2 eV, it missed the refractive index measured below the gap by 3% on average, while Abbe numbers were about a quarter too high, and absorption near the edge was often only half the measured."}, "notes": ["The onsets share the error of HSE06's gap. In our tests on 150 semiconductors to which it gave 1 to 4 eV, HSE06 missed the measured gap by 0.3 eV on average, and was up to about 1 eV too narrow in ionic ones.", "Coordinates of k are in the reciprocal axes of the conventional cell.", "The remaining notes are on the crystal's structure and ground state.", "The gap in r²SCAN+rVV10 is typically 20 to 30% too narrow, by our tests."], "values": {"refractive_index_at_long_wavelengths": 2.31, "electronic_permittivity": 5.32, "refractive_index_at_589_nm": 2.42, "refractive_index_at_589_nm_by_polarisation": {"at 13° from c": 2.36, "at 27° from a": 2.43, "along b": 2.47}, "birefringence_at_long_wavelengths": 0.089, "birefringence_at_589_nm": 0.111, "abbe_number": 15, "onset_of_direct_absorption_at_1_per_μm_eV": 3.33, "onset_above_band_gap_eV": 0.39, "onset_of_direct_absorption_at_10_per_μm_eV": 3.94, "direct_absorption_at_589_nm_per_μm": 0, "efficiency_of_an_ideal_solar_cell_0.5_μm_thick_by_direct_absorption_percent": 1.7}, "structure": {"cell": {"a": 19.806, "b": 3.868, "c": 9.307, "beta": 104.48}, "sites": [["K", "2a", 0, 0, 0], ["Lu", "2d", 0, 0.5, 0.5], ["Lu", "4i", 0.1548, 0, 0.445], ["Lu", "4i", 0.2021, 0, 0.8412], ["S", "4i", 0.0785, 0, 0.646], ["S", "4i", 0.2714, 0, 0.3553], ["S", "4i", 0.3313, 0, 0.0034], ["S", "4i", 0.421, 0, 0.6976]], "relaxed_in": "r²SCAN+rVV10", "starting_structure": "a calculated one from the Open Quantum Materials Database"}, "ground_state": {"method": "r²SCAN+rVV10", "program": "dft", "energy_above_hull_meV_per_atom": 27, "magnetic_order": "none"}, "notes_on_the_results": {"notes": ["Every transition is moved up by 0.60 eV, which makes the least direct gap 3.08 eV, as in HSE06. The band gap in HSE06 is 2.95 eV, and without phonons nothing is absorbed between the two.", "The transition across r²SCAN+rVV10's least direct gap, at the zone-boundary point k = (1, 0, 0), is forbidden or nearly so: its Kane energy 2|p|²/m is under 0.01 eV. The first transition at that point whose mean Kane energy is 1 eV or more lies 0.85 eV higher.", "Some polarisation reaches 1 per μm at 3.27 eV, and at 3.71 eV all of them do, a spread of 0.44 eV. The first polarisation lies along b and the last at 9° from a, 90° apart. In between, the strongest absorption falls back to 1.3 per μm, at 3.44 eV.", "Up to 10 eV, the mean ε₂, smoothed by 0.1 eV, has peaks of 6.8 at 4.8 eV and 7.2 at 8.0 eV.", "Sunlight (AM1.5G) offers 2.2 mA/cm² above the band gap of 2.95 eV, of which a film 500 nm thick on a mirror, with no reflection at its front, absorbs 0.7 by direct transitions. With only the radiative loss of a perfect absorber with that gap, a film's efficiency would be 1.7%."]}, "run_times": {"this_property": ["HSE06 single point with band energies (14 atoms, 36 k-points, bands at 3 k-points): 21 s on 16 vCPUs (Intel Xeon).", "r²SCAN+rVV10 single point with independent-particle optics (14 atoms, 60 k-points, 180 bands, k·p interpolation between the k-points): 1.9 min on 4 vCPUs (Intel Xeon).", "r²SCAN+rVV10 single point with independent-particle optics (14 atoms, 60 k-points, 1 k-point for the optics, 50 empty bands): 82 s on 4 vCPUs (Intel Xeon).", "Together these used 19 vCPU-minutes."]}}